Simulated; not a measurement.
{"material": "amorphous Sn₆₄Mg₂₉Ga₇ oxide", "nominal_atomic_percent": {"Ga": 2.62, "Mg": 10.84, "O": 62.62, "Sn": 23.93}, "how_its_cells_were_made": "The learned potential PET-MAD-S 1.6 cooled 6 melts of about 99 atoms (starting temperature 3100 to 3800 K) at 69 to 220 K/ps, with its pressure corrected to DFT's, to 45% of their starting temperature, and then to 300 K in a few ps. VASP, in r²SCAN+rVV10 without spin, then relaxed each glass's atoms and volume at 0 K. Springs kept the hot anions from pairing. So fast a quench leaves more disorder than a real glass has, and the composition may really crystallise or unmix.", "cell": "Number 6 of 6. One cell's values scatter about the glass's.", "atoms_in_the_cell": {"Ga": 4, "Mg": 10, "O": 62, "Sn": 23}, "structure": {"method": "A learned potential's quench, last relaxed in r²SCAN+rVV10 by our DFT code.", "cubic_cell_side_angstrom": 10.674, "positions_angstrom": {"Ga": [[9.26, 8.89, 5.29], [4.84, 4.18, 3.8], [7.24, 5.78, 4.94], [6.71, 9.52, 10.11]], "Mg": [[2.36, 1.07, 8.29], [3.06, 1.12, 3.04], [5.96, 1.26, 5.13], [1.52, 7.08, 0.88], [3.98, 7.93, 9.83], [10.03, 5.26, 6.45], [5.69, 0.7, 8.03], [10.14, 2.43, 8.64], [7.22, 1.98, 10.41], [9.1, 7.9, 10.41]], "O": [[5.31, 1.89, 9.68], [7.26, 4.63, 0.3], [3.34, 7.73, 0.96], [0.74, 6.1, 7.49], [10.48, 5.22, 4.55], [0.02, 4.15, 9.36], [4.52, 4.53, 0.05], [10.42, 1.48, 10.61], [8.09, 5.63, 3.25], [7.63, 8.47, 8.75], [5.73, 6.92, 9.96], [10.51, 10.45, 4.91], [3.53, 5.23, 8.05], [10.35, 9.28, 9.42], [3.38, 4.64, 2.76], [9.93, 0.84, 7.47], [2.07, 7.44, 9.35], [5.35, 5.58, 4.95], [7.91, 1.9, 1.76], [9.59, 10.66, 2.21], [2.59, 3.19, 9.52], [1.29, 0.63, 2.15], [2.87, 4.65, 5.44], [4.59, 8.37, 4.61], [6.74, 1.79, 6.8], [8.3, 3.12, 9.1], [2.27, 8.89, 3.83], [1.38, 2.69, 4.52], [7.81, 8.94, 0.85], [5.06, 10.28, 6.37], [4.01, 2.09, 7.46], [7.68, 7.64, 4.99], [8.02, 5.57, 6.69], [6.04, 4.12, 2.46], [3.74, 2.06, 1.44], [1.89, 5.34, 0.24], [9.85, 6.48, 0.88], [9.49, 3.91, 1.66], [9.62, 3.32, 6.65], [2.07, 9.91, 7.35], [10.03, 8.44, 6.92], [2.7, 7.63, 6.37], [2.85, 0.64, 4.95], [7.23, 3.73, 4.91], [9.9, 8.2, 3.69], [8.72, 6.27, 9.21], [9.5, 2.31, 3.86], [5.6, 7.1, 2.4], [1.24, 6.33, 2.74], [4.05, 10.26, 2.15], [5.59, 7.36, 7.02], [6.27, 0.3, 0.76], [7.51, 0.3, 9.13], [6.08, 4.54, 7.99], [7.95, 9.9, 6.21], [1.24, 3.32, 2.07], [4.52, 2.5, 4.47], [6.67, 10.42, 3.93], [2.47, 0.22, 10.05], [0.68, 8.81, 1.28], [4.9, 9.72, 9.6], [1.34, 2.2, 7.05]], "Sn": [[2.84, 3.74, 0.91], [1.69, 5.17, 8.98], [7.93, 3.56, 2.99], [7.64, 3.47, 7.1], [6.29, 8.92, 5.54], [10.49, 1.74, 5.65], [4.3, 0.5, 0.34], [5.82, 5.72, 1.01], [8.89, 9.96, 8.03], [1.57, 4.59, 3.73], [6.94, 6.52, 8.36], [3.16, 9.52, 5.66], [0.7, 10.42, 0.15], [9.92, 6.34, 2.89], [1.15, 8.12, 7.75], [4.01, 8.33, 2.66], [9.14, 4.75, 10.45], [4.03, 6.15, 6.33], [7.6, 10.53, 2.17], [10.32, 2.02, 1.97], [4.53, 3.58, 8.9], [0.54, 9.67, 3.14], [2.94, 2.53, 5.81]]}}, "density": {"method": "The volume that VASP's r²SCAN+rVV10 gave after the learned potential's quench.", "known_error": "It was 4% from the measured density (root mean square) in 45 oxide glasses and dense films.", "g_per_cm3": 5.8}, "thermal_conductivity": {"method": "Calculated by the harmonic theory of Allen and Feldman, in r²SCAN+rVV10 without spin, by our plane-wave PAW DFT code. That relaxed the cell's atoms again at its volume, to 0.003 eV/Å, and found its force constants by perturbation theory, at 500 eV and Γ. They were interpolated to 4×4×4 wavevectors, with the long-ranged forces of the Born charges. A mode's diffusivity sums its couplings to the others by the heat flux, and we gave that sum's delta function a Gaussian's standard deviation of 1.2 meV, which is four spacings of the lower half of the modes. The modes have Bose–Einstein statistics, and the structure is frozen at every temperature. Anharmonicity, the long free paths of sound waves, any electrons' heat and a film's interfaces are left out.", "known_error": "It usually reads low, and it failed its check on films. For about 55 bulk oxide glasses at room temperature, it gave a median 0.8 of the measured value, and 0.65 to 1.1 for eight in ten. About a quarter of those were measured as diffusivities, which we multiplied by our own heat capacities. For 19 oxide and nitride films the median was 0.8 too, but that range was 0.5 to 1.6, and it predicted the changes between one laboratory's films no better than assuming none. In–Zn and In–Ga–Zn oxides read 0.45 to 0.75, and no oxide of Hf or Zr could be checked. Other temperatures are nearly unchecked, and the cold values can be much lower still, as Si₃N₄'s was at 100 K.", "at_300_k_w_per_m_k": 0.895, "along_x_y_and_z_at_300_k_w_per_m_k": [0.914, 0.852, 0.919], "by_temperature_w_per_m_k": {"100 K": 0.466, "150 K": 0.637, "200 K": 0.755, "250 K": 0.837, "300 K": 0.895, "400 K": 0.965, "500 K": 1.0, "600 K": 1.03}}, "dielectric_response": {"method": "Perturbation theory in r²SCAN+rVV10 by our DFT code, on a shifted 2×2×2 mesh, with the ions' part from the harmonic modes at Γ. One soft mode can dominate that part in a cell.", "known_error": "These weren't themselves checked against measurements. In 356 oxide cells both constants were a median 2% above those of a method in VASP, whose static constant erred by about 25% against measured oxides. That one was 1.6 to 1.8 times too high for five of nine films with much La or Zr, and only 0.4 to 0.6 of the four highest measured constants, those of Nb₂O₅, SrTa₂O₆, LaLuO₃ and a bismuth borate.", "electronic_dielectric_constant": 3.89, "static_dielectric_constant": 13.5, "mean_born_charges_e": {"Ga": 2.98, "Mg": 2.16, "O": -2.03, "Sn": 4.01}}, "notes_on_the_results": {"remarks": ["1 of the 6 melts showed Bragg peaks at first, and ended amorphous only when cooled again, faster."]}, "run_times": ["r²SCAN+rVV10 relaxation, perturbation theory with a field and Allen–Feldman sums in our DFT code (99 atoms): 545 s on 16 vCPUs (AMD EPYC)."]}